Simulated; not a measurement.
{"formula": "Ba3(BO3)P", "space_group": "P6_3/mmc", "property": "shifts of the vibrations at Γ with pressure", "method": {"name": "harmonic modes at Γ, from force constants by perturbation theory in r²SCAN, in cells with 2% less and more volume, with the shape and atoms relaxed", "program": "The DFT code, with our own scripts for the modes and their slopes", "known_error": "In our tests on 14 insulators without moments, half of 62 measured slopes, all under 10 cm⁻¹ per GPa, were met within 0.4, and nine in ten within 1.1."}, "notes": ["A Grüneisen parameter is −d ln ν/d ln V, and a slope is that times the frequency over the bulk modulus, both at zero pressure and 0 K.", "Under 50 cm⁻¹ neither a Grüneisen parameter nor a slope counts as a value, since a small error in the forces can change them much.", "In our tests, two codes' Grüneisen parameters differed by up to 0.15 for lines above 170 cm⁻¹, and mostly by up to 0.4 for those from 90 to 150, and none under 90 was compared. For a line near 90 cm⁻¹ that pressure softens fast, they were −5.9 and −4.4.", "Polar modes are taken at their transverse frequencies.", "The remaining notes are on the crystal's structure and ground state.", "The gap in r²SCAN is typically 20 to 30% too narrow, by our tests."], "structure": {"cell": {"a": 5.515, "c": 13.615}, "sites": [["Ba", "2b", 0, 0, 0.25], ["Ba", "4f", "1/3", "2/3", 0.5989], ["B", "2c", "1/3", "2/3", 0.25], ["P", "2a", 0, 0, 0], ["O", "6h", 0.4785, 0.957, 0.25]], "relaxed_in": "r²SCAN", "starting_structure": "a measured one from the Crystallography Open Database"}, "values": {"highest_mode_slope_cm-1_per_GPa": 7.0, "highest_mode_gruneisen_parameter": 0.27, "least_gruneisen_parameter_of_modes_from_50_cm-1": -0.05, "modes": [{"frequency_cm-1": 47, "symmetry": "E2g", "allowed_in": "Raman", "gruneisen_parameter": null, "slope_cm-1_per_GPa": null, "kinetic_energy_and_motion": "Ba 86%"}, {"frequency_cm-1": 58, "symmetry": "B1g", "allowed_in": "neither Raman nor infrared", "gruneisen_parameter": 0.6, "slope_cm-1_per_GPa": 0.7, "kinetic_energy_and_motion": "Ba 83%"}, {"frequency_cm-1": 61, "symmetry": "E2u", "allowed_in": "neither Raman nor infrared", "gruneisen_parameter": 0.0, "slope_cm-1_per_GPa": 0.0, "kinetic_energy_and_motion": "Ba 92%"}, {"frequency_cm-1": 81, "symmetry": "E1g", "allowed_in": "Raman", "gruneisen_parameter": 1.5, "slope_cm-1_per_GPa": 2.6, "kinetic_energy_and_motion": "Ba 100%"}, {"frequency_cm-1": 86, "symmetry": "A2u", "allowed_in": "infrared", "gruneisen_parameter": 1.6, "slope_cm-1_per_GPa": 3.0, "kinetic_energy_and_motion": "Ba 99%"}, {"frequency_cm-1": 93, "symmetry": "B1g", "allowed_in": "neither Raman nor infrared", "gruneisen_parameter": 1.5, "slope_cm-1_per_GPa": 3.1, "kinetic_energy_and_motion": "Ba 100%"}, {"frequency_cm-1": 104, "symmetry": "E1u", "allowed_in": "infrared", "gruneisen_parameter": 0.6, "slope_cm-1_per_GPa": 1.3, "kinetic_energy_and_motion": "Ba 91%"}, {"frequency_cm-1": 108, "symmetry": "E2g", "allowed_in": "Raman", "gruneisen_parameter": 0.8, "slope_cm-1_per_GPa": 1.9, "kinetic_energy_and_motion": "Ba 95%"}, {"frequency_cm-1": 110, "symmetry": "B2u", "allowed_in": "neither Raman nor infrared", "gruneisen_parameter": 1.6, "slope_cm-1_per_GPa": 3.7, "kinetic_energy_and_motion": "Ba 92%"}, {"frequency_cm-1": 127, "symmetry": "E2u", "allowed_in": "neither Raman nor infrared", "gruneisen_parameter": 2.2, "slope_cm-1_per_GPa": 6.1, "kinetic_energy_and_motion": "P 73%, O 19%"}, {"frequency_cm-1": 128, "symmetry": "A1g", "allowed_in": "Raman", "gruneisen_parameter": 0.6, "slope_cm-1_per_GPa": 1.7, "kinetic_energy_and_motion": "Ba 100%"}, {"frequency_cm-1": 139, "symmetry": "E1u", "allowed_in": "infrared", "gruneisen_parameter": 2.2, "slope_cm-1_per_GPa": 6.7, "kinetic_energy_and_motion": "P 92%"}, {"frequency_cm-1": 148, "symmetry": "A2u", "allowed_in": "infrared", "gruneisen_parameter": 3.1, "slope_cm-1_per_GPa": 10.0, "kinetic_energy_and_motion": "P 51%, O 26%, Ba 17%"}, {"frequency_cm-1": 177, "symmetry": "E1g", "allowed_in": "Raman", "gruneisen_parameter": 0.48, "slope_cm-1_per_GPa": 1.8, "kinetic_energy_and_motion": "O 100%; turns BO₃ groups"}, {"frequency_cm-1": 185, "symmetry": "E2u", "allowed_in": "neither Raman nor infrared", "gruneisen_parameter": 0.77, "slope_cm-1_per_GPa": 3.1, "kinetic_energy_and_motion": "O 80%, P 20%; turns BO₃ groups"}, {"frequency_cm-1": 203, "symmetry": "E2g", "allowed_in": "Raman", "gruneisen_parameter": 1.59, "slope_cm-1_per_GPa": 7.0, "kinetic_energy_and_motion": "O 68%, Ba 19%; shifts BO₃ groups"}, {"frequency_cm-1": 203, "symmetry": "E1u", "allowed_in": "infrared", "gruneisen_parameter": 1.59, "slope_cm-1_per_GPa": 7.0, "kinetic_energy_and_motion": "O 68%, Ba 19%; shifts BO₃ groups"}, {"frequency_cm-1": 214, "symmetry": "A2u", "allowed_in": "infrared", "gruneisen_parameter": 1.21, "slope_cm-1_per_GPa": 5.6, "kinetic_energy_and_motion": "O 44%, P 43%; shifts BO₃ groups"}, {"frequency_cm-1": 219, "symmetry": "B1u", "allowed_in": "neither Raman nor infrared", "gruneisen_parameter": 1.56, "slope_cm-1_per_GPa": 7.4, "kinetic_energy_and_motion": "O 100%; turns BO₃ groups"}, {"frequency_cm-1": 220, "symmetry": "A2g", "allowed_in": "neither Raman nor infrared", "gruneisen_parameter": 1.56, "slope_cm-1_per_GPa": 7.4, "kinetic_energy_and_motion": "O 100%; turns BO₃ groups"}, {"frequency_cm-1": 230, "symmetry": "B2u", "allowed_in": "neither Raman nor infrared", "gruneisen_parameter": 1.67, "slope_cm-1_per_GPa": 8.3, "kinetic_energy_and_motion": "P 93%"}, {"frequency_cm-1": 260, "symmetry": "B1g", "allowed_in": "neither Raman nor infrared", "gruneisen_parameter": 0.84, "slope_cm-1_per_GPa": 4.7, "kinetic_energy_and_motion": "O 63%, B 20%, Ba 17%; shifts BO₃ groups"}, {"frequency_cm-1": 575, "symmetry": "E1u", "allowed_in": "infrared", "gruneisen_parameter": 0.22, "slope_cm-1_per_GPa": 2.7, "kinetic_energy_and_motion": "O 92%; bends BO₃ groups"}, {"frequency_cm-1": 575, "symmetry": "E2g", "allowed_in": "Raman", "gruneisen_parameter": 0.22, "slope_cm-1_per_GPa": 2.7, "kinetic_energy_and_motion": "O 92%; bends BO₃ groups"}, {"frequency_cm-1": 733, "symmetry": "A2u", "allowed_in": "infrared", "gruneisen_parameter": -0.05, "slope_cm-1_per_GPa": -0.9, "kinetic_energy_and_motion": "B 80%, O 20%; bends BO₃ groups"}, {"frequency_cm-1": 743, "symmetry": "B1g", "allowed_in": "neither Raman nor infrared", "gruneisen_parameter": -0.04, "slope_cm-1_per_GPa": -0.6, "kinetic_energy_and_motion": "B 77%, O 23%; bends BO₃ groups"}, {"frequency_cm-1": 907, "symmetry": "B2u", "allowed_in": "neither Raman nor infrared", "gruneisen_parameter": 0.27, "slope_cm-1_per_GPa": 5.2, "kinetic_energy_and_motion": "O 100%; stretches B–O symmetrically"}, {"frequency_cm-1": 907, "symmetry": "A1g", "allowed_in": "Raman", "gruneisen_parameter": 0.27, "slope_cm-1_per_GPa": 5.2, "kinetic_energy_and_motion": "O 100%; stretches B–O symmetrically"}, {"frequency_cm-1": 1201, "symmetry": "E1u", "allowed_in": "infrared", "gruneisen_parameter": 0.27, "slope_cm-1_per_GPa": 7.0, "kinetic_energy_and_motion": "B 76%, O 24%; stretches B–O antisymmetrically"}, {"frequency_cm-1": 1201, "symmetry": "E2g", "allowed_in": "Raman", "gruneisen_parameter": 0.27, "slope_cm-1_per_GPa": 7.0, "kinetic_energy_and_motion": "B 76%, O 24%; stretches B–O antisymmetrically"}], "bulk_modulus_GPa": 46, "percent_change_of_axes_for_1_percent_of_volume": {"a": 0.2, "c": 0.6}}, "ground_state": {"method": "r²SCAN", "program": "dft", "energy_above_hull_meV_per_atom": 0, "magnetic_order": "none"}, "notes_on_the_results": {"notes": ["A separate calculation of its harmonic spectrum, by frozen waves, found no imaginary mode at its own wavevectors."]}, "run_times": {"this_property": ["r²SCAN relaxation in a fixed cell, 5 runs (16 atoms, 147 k-points): from 6 s (1 step) to 11 s (4 steps) on 16 vCPUs (AMD EPYC), summing to 45 s.", "r²SCAN DFPT Γ-point phonons with their ground state, 3 runs (16 atoms, 50 k-points): 27 to 32 s each on 16 vCPUs (AMD EPYC), summing to 90 s.", "Together these used 36 vCPU-minutes."]}}